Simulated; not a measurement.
{"material": "amorphous Zn₅₁In₃₇Ge₁₂ oxide", "family": "amorphous oxide semiconductors", "design": {"base": "Zn", "second": "In", "second_percent": 37, "third": "Ge", "third_percent": 12, "fourth": null, "fourth_percent": 0}, "nominal_atomic_percent": {"Ge": 5.21, "In": 16.05, "O": 56.62, "Zn": 22.13}, "method": "One cell of this glass, which learned potentials quenched from the melt and DFT then relaxed. One cell's values scatter about the glass's. Springs kept the hot anions from pairing. So fast a quench leaves more disorder than a real glass has, and the composition may really crystallise or unmix. VASP then calculated the cells in r²SCAN+rVV10 at one k-point, without spin. A cell counts as relaxed if no force is over 0.15 eV/Å. A learned potential proposes how the ions follow a strain or a field, and directions in which it slides are pinned. That can leave one cell's modulus a fifth too high. The moduli are Voigt's averages, an upper bound. Neighbours are counted within 1.32 times the cation's usual distance to its three nearest anions, and their means are over the cations. The mean bond length averages each kind of bond's median. The formation energy is from the elements' crystals and molecules, whose runs had their own cutoff and k-meshes, with no correction. The electrons' responses are plain r²SCAN's. The spectrum is of independent electrons on a finer mesh, with the empty bands raised by HSE06's shift. Tauc's line is fitted where α is 30,000 to 200,000 per cm, and no gap is given where it ends well below the cells' lowest transitions. The index is at 633 nm, from ε∞ in a finite field, with that spectrum's dispersion.", "check_against_measurements": {"summary": "Against measurements on dense films and bulk glasses of oxides and oxynitrides, this method's mean error, and its root-mean-square error in a change, were: density 1% low and 5% (45 cases); Young's modulus 18% low and 21% (29 cases); index 1% high and 3% (34 cases); dielectric constant κ 3% low and 37% (76 cases); Tauc gap 13% low and 23% (31 cases, and 1 with no value). Over amorphous materials of all sorts, they were 1% high and 2% for 50 bond lengths, and 1% high and 13% for 53 coordination numbers. No formation energy or thermal conductivity was compared.", "properties": {"density": {"bar": "met", "least_change_taken_as_resolved": "12%"}, "Young's modulus": {"bar": "missed, with an error in a change of 21% (23% among films), against a bar of 11% and 64% for predicting no change", "least_change_taken_as_resolved": "26%"}, "refractive index": {"bar": "missed, with an error in a change of 4.1% among films, against a bar of 3.5% and 19% for predicting no change", "least_change_taken_as_resolved": "7%"}, "dielectric constant κ": {"bar": "missed, with an error in a change of 37% (45% among films), against a bar of 15% and 90% for predicting no change", "least_change_taken_as_resolved": "57%"}, "mean bond length": {"bar": "missed, with an error in a change of 2.7% among films, against a bar of 2% and 22% for predicting no change", "least_change_taken_as_resolved": "4%"}, "mean coordination number": {"bar": "missed, with an error in a change of 13% (15% among films), against a bar of 10% and 69% for predicting no change", "least_change_taken_as_resolved": "17%"}}}, "atoms_in_the_cell": {"Ge": 5, "In": 16, "O": 56, "Zn": 22}, "density_g_per_cm3": 5.966, "youngs_modulus_gpa": 93.807, "mean_coordination": 4.698, "mean_bond_length_angstrom": 2.037, "formation_energy_ev_per_atom": -1.686, "bulk_modulus_gpa": 98.36, "shear_modulus_gpa": 34.975, "failures": [], "structure_from_the_learned_potential": {"cubic_cell_side_angstrom": 10.837, "positions_angstrom": {"Ge": [[9.091, 5.876, 9.965], [10.427, 1.511, 9.065], [2.424, 9.566, 2.968], [10.068, 0.143, 2.391], [8.102, 2.001, 6.716]], "In": [[4.455, 0.822, 1.957], [9.26, 9.033, 10.742], [7.412, 9.793, 7.773], [1.417, 4.399, 9.552], [7.211, 1.361, 10.279], [7.53, 1.949, 3.555], [3.978, 5.306, 6.686], [5.023, 4.125, 3.385], [0.062, 0.558, 5.476], [10.527, 3.618, 4.527], [8.504, 6.092, 2.552], [10.675, 9.274, 7.74], [1.934, 6.143, 3.502], [9.779, 3.3, 1.191], [6.929, 9.442, 2.006], [4.81, 7.112, 2.056]], "O": [[0.43, 0.859, 3.412], [5.527, 5.979, 0.327], [5.725, 6.399, 6.247], [3.305, 3.773, 10.461], [0.015, 6.654, 2.58], [1.204, 2.344, 5.604], [8.562, 4.968, 0.597], [9.085, 4.055, 3.064], [1.122, 7.678, 7.539], [6.364, 3.056, 2.22], [8.975, 9.814, 3.171], [7.946, 7.742, 1.118], [10.166, 4.885, 8.977], [6.262, 0.349, 2.953], [9.306, 2.171, 10.232], [2.824, 9.605, 9.425], [7.91, 3.676, 7.223], [3.922, 9.183, 6.466], [10.753, 9.903, 1.167], [2.576, 10.549, 1.473], [10.387, 5.266, 5.761], [4.988, 3.873, 7.902], [2.819, 7.899, 2.512], [7.737, 10.402, 0.231], [5.28, 8.751, 0.79], [1.393, 4.11, 3.447], [6.647, 9.333, 5.938], [8.916, 8.754, 8.692], [9.831, 1.636, 7.415], [1.366, 10.365, 6.757], [7.597, 6.148, 9.111], [2.53, 6.558, 5.43], [10.813, 10.65, 9.458], [3.737, 1.537, 7.726], [3.979, 6.646, 8.413], [9.002, 1.492, 1.989], [8.598, 7.346, 4.271], [4.126, 3.639, 5.2], [3.638, 10.525, 3.806], [5.797, 8.359, 3.518], [1.122, 9.114, 4.149], [7.33, 1.008, 8.087], [0.711, 4.239, 0.73], [3.606, 5.363, 2.421], [2.113, 6.344, 10.376], [1.135, 2.304, 9.074], [3.55, 2.547, 2.619], [5.924, 8.855, 8.917], [10.193, 7.139, 10.479], [5.022, 0.882, 10.689], [9.109, 1.997, 5.081], [6.396, 5.743, 3.094], [6.43, 3.229, 10.058], [9.466, 9.982, 6.158], [6.651, 1.826, 5.601], [2.083, 4.518, 7.542]], "Zn": [[1.525, 10.306, 10.719], [4.015, 5.566, 10.047], [6.664, 4.504, 8.511], [6.472, 7.516, 10.321], [2.178, 8.535, 5.899], [5.038, 9.655, 4.852], [3.139, 10.549, 7.647], [4.467, 2.535, 9.465], [2.548, 2.692, 4.272], [9.417, 4.746, 7.222], [10.295, 8.204, 3.6], [5.141, 7.895, 7.354], [1.071, 5.947, 6.663], [6.526, 4.368, 0.772], [2.099, 2.536, 7.313], [5.072, 2.425, 6.544], [2.446, 7.705, 9.007], [2.536, 3.815, 1.495], [8.227, 9.186, 4.923], [4.66, 9.842, 10.145], [6.591, 6.957, 4.697], [0.749, 6.419, 0.84]]}}, "structure_relaxed_by_dft": {"cubic_cell_side_angstrom": 10.807, "positions_angstrom": {"Ge": [[9.081, 5.867, 9.932], [10.4, 1.511, 9.047], [2.397, 9.565, 2.962], [10.037, 0.151, 2.378], [8.088, 1.984, 6.693]], "In": [[4.453, 0.822, 1.949], [9.246, 9.012, 10.714], [7.384, 9.773, 7.766], [1.424, 4.387, 9.527], [7.195, 1.368, 10.279], [7.506, 1.941, 3.549], [3.964, 5.282, 6.662], [5.015, 4.103, 3.368], [0.074, 0.536, 5.446], [10.493, 3.595, 4.521], [8.491, 6.068, 2.545], [10.629, 9.238, 7.724], [1.919, 6.123, 3.501], [9.756, 3.295, 1.202], [6.914, 9.404, 2.009], [4.779, 7.099, 2.045]], "O": [[0.44, 0.882, 3.383], [5.518, 5.979, 0.323], [5.721, 6.355, 6.238], [3.304, 3.758, 10.434], [0.007, 6.637, 2.573], [1.2, 2.323, 5.589], [8.547, 4.964, 0.594], [9.04, 4.035, 3.071], [1.104, 7.649, 7.513], [6.342, 3.02, 2.188], [8.943, 9.791, 3.166], [7.928, 7.717, 1.114], [10.155, 4.869, 8.943], [6.244, 0.333, 2.959], [9.278, 2.178, 10.212], [2.804, 9.574, 9.401], [7.883, 3.671, 7.172], [3.909, 9.155, 6.445], [10.735, 9.857, 1.179], [2.564, 10.548, 1.466], [10.345, 5.271, 5.719], [4.965, 3.859, 7.88], [2.785, 7.891, 2.509], [7.725, 10.374, 0.241], [5.251, 8.75, 0.807], [1.381, 4.095, 3.438], [6.614, 9.301, 5.939], [8.876, 8.714, 8.676], [9.816, 1.634, 7.392], [1.353, 10.331, 6.755], [7.591, 6.138, 9.057], [2.536, 6.537, 5.417], [10.763, 10.609, 9.443], [3.737, 1.521, 7.709], [3.971, 6.623, 8.374], [8.96, 1.488, 1.973], [8.572, 7.326, 4.253], [4.114, 3.628, 5.184], [3.617, 10.52, 3.806], [5.769, 8.323, 3.516], [1.097, 9.123, 4.157], [7.32, 1.013, 8.086], [0.709, 4.231, 0.726], [3.595, 5.355, 2.423], [2.123, 6.329, 10.347], [1.15, 2.286, 9.069], [3.55, 2.541, 2.612], [5.9, 8.832, 8.898], [10.187, 7.133, 10.442], [5.013, 0.886, 10.661], [9.09, 1.971, 5.059], [6.386, 5.714, 3.067], [6.427, 3.232, 10.022], [9.427, 9.961, 6.145], [6.629, 1.802, 5.581], [2.074, 4.496, 7.516]], "Zn": [[1.517, 10.287, 10.686], [4.026, 5.545, 10.005], [6.647, 4.499, 8.47], [6.463, 7.503, 10.284], [2.166, 8.511, 5.891], [5.025, 9.641, 4.835], [3.128, 10.516, 7.626], [4.462, 2.524, 9.441], [2.542, 2.674, 4.26], [9.378, 4.759, 7.195], [10.266, 8.197, 3.581], [5.14, 7.876, 7.32], [1.06, 5.923, 6.644], [6.514, 4.37, 0.765], [2.094, 2.514, 7.295], [5.06, 2.406, 6.525], [2.446, 7.684, 8.973], [2.527, 3.8, 1.491], [8.189, 9.155, 4.914], [4.635, 9.815, 10.117], [6.576, 6.917, 4.689], [0.766, 6.415, 0.841]]}}, "run_times": ["melt and quench on the learned potential PET-MAD-S 1.6 (with VASP's single points, to correct its pressure), 6 runs (99 to 102 atoms): 2,927 to 5,972 s each on 16 vCPUs (AMD EPYC).", "r²SCAN+rVV10 relaxation in VASP, 6 runs (99 to 102 atoms): 821 to 1,911 s each on 16 vCPUs (AMD EPYC, Intel Xeon).", "r²SCAN response to a field in VASP, 4 runs (99 to 102 atoms): 1,796 to 4,607 s each on 16 vCPUs (AMD EPYC, Intel Xeon).", "r²SCAN+rVV10 force constants in VASP, 4 runs (99 to 102 atoms): 1,504 to 1,792 s each on 16 vCPUs (AMD EPYC, Intel Xeon).", "r²SCAN+rVV10 elastic constants in VASP, 6 runs (99 to 102 atoms): 2,252 to 4,606 s each on 16 vCPUs (AMD EPYC, Intel Xeon).", "HSE06 levels in VASP, 4 runs (99 to 102 atoms): 251 to 565 s each on 16 vCPUs (AMD EPYC, Intel Xeon).", "r²SCAN optical spectrum in VASP, 4 runs (99 to 102 atoms): 1,524 to 1,970 s each on 16 vCPUs (AMD EPYC, Intel Xeon).", "r²SCAN response to a field in VASP (again, by damped steps, as the Born charges had missed their sum rule) (99 atoms): 4,898 s on 16 vCPUs (AMD EPYC)."]}